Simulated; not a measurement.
{"series": "on hydroxylated rutile SnO₂(110), with 4.7 terminal OH and 4.7 bridging OH per nm²: ZnL₂ binds at O–H and loses L as HL", "what_changes": "the ligand L", "about": "These values are gathered from the members' own records, and the series may have further members that aren't given here. A pair of members is compared in the methods that have both. The methods disagree on it if two put it in opposite orders, each by more than any stated margin, and it's otherwise too close to tell if one is within that margin. Signs are counted likewise. A percentage is null where the mean size is within the margin. Agreement between methods doesn't show that they're right.", "quantities": [{"quantity": "the barrier from the lowest earlier minimum on the surface to the saddle, in eV", "methods_and_checks": ["Plane-wave PAW DFT on slabs in the DFT code, with no zero-point terms. A learned potential proposed the structures, r²SCAN+rVV10 converged them, and any other method is a single point on those. This sort of step missed our check against measurements. Against 4 measured apparent activation energies, of silanes with silica's OH and of water with Al–CH₃, with zero-point terms added, r²SCAN+rVV10 was off by 0.27 eV on average (31% of their mean size), and too low in 2. On the same structures the error was 0.26 eV (30%) in HSE06-D3(BJ), 0.28 eV (33%) in rev-vdW-DF2, 0.48 eV (56%) in RPBE. Of 5 differences over 0.3 eV between those cases, r²SCAN+rVV10 had the right sign in 3, and was off by 0.45 eV (55%) on average. One reference was measured in supercritical CO₂, and one is our slope through two measured rates. No barrier of a metal precursor, or on a nitride, was checked. As a rough test of energies, one molecule's ligand exchanges in r²SCAN+rVV10 released this share of a whole cycle's measured heat, which includes the film's condensation: 72% for Al₂O₃. RPBE has no dispersion term, so can put a state that dispersion binds, as it does a large adsorbed molecule, far too high. The methods' agreement is therefore also counted without it."], "members": [{"member": "Cl", "note": "Its own record lists a doubt.", "r²SCAN+rVV10": 1.18, "HSE06-D3(BJ)": 1.24, "rev-vdW-DF2": 1.05, "RPBE": 1.21}, {"member": "Me", "r²SCAN+rVV10": 0.37, "HSE06-D3(BJ)": 0.39, "rev-vdW-DF2": 0.44, "RPBE": 0.51}], "agreement": {"margin": 0.03, "all methods but RPBE": {"on_each_member's_sign": {"agree": 2, "disagree": 0}, "on_each_pair's_order": {"agree": 1, "disagree": 0}}, "all methods": {"on_each_member's_sign": {"agree": 2, "disagree": 0}, "on_each_pair's_order": {"agree": 1, "disagree": 0}}, "HSE06-D3(BJ) against r²SCAN+rVV10": {"on_each_member's_sign": {"agree": 2, "disagree": 0}, "on_each_pair's_order": {"agree": 1, "disagree": 0}, "mean_difference": 0.04, "mean_absolute_difference_as_percent_of_the_mean_size": 5.2, "mean_absolute_difference_in_changes_between_members_as_percent_of_their_mean_size": 4.9}, "rev-vdW-DF2 against r²SCAN+rVV10": {"on_each_member's_sign": {"agree": 2, "disagree": 0}, "on_each_pair's_order": {"agree": 1, "disagree": 0}, "mean_difference": -0.03, "mean_absolute_difference_as_percent_of_the_mean_size": 12.9, "mean_absolute_difference_in_changes_between_members_as_percent_of_their_mean_size": 24.7}, "RPBE against r²SCAN+rVV10": {"on_each_member's_sign": {"agree": 2, "disagree": 0}, "on_each_pair's_order": {"agree": 1, "disagree": 0}, "mean_difference": 0.085, "mean_absolute_difference_as_percent_of_the_mean_size": 11.0, "mean_absolute_difference_in_changes_between_members_as_percent_of_their_mean_size": 13.6}}}, {"quantity": "the largest rise on the whole way from the reactants to the products, any desorption included, in eV", "methods_and_checks": ["Plane-wave PAW DFT on slabs in the DFT code, with no zero-point terms. A learned potential proposed the structures, r²SCAN+rVV10 converged them, and any other method is a single point on those. This sort of step missed our check against measurements. Against 4 measured apparent activation energies, of silanes with silica's OH and of water with Al–CH₃, with zero-point terms added, r²SCAN+rVV10 was off by 0.27 eV on average (31% of their mean size), and too low in 2. On the same structures the error was 0.26 eV (30%) in HSE06-D3(BJ), 0.28 eV (33%) in rev-vdW-DF2, 0.48 eV (56%) in RPBE. Of 5 differences over 0.3 eV between those cases, r²SCAN+rVV10 had the right sign in 3, and was off by 0.45 eV (55%) on average. One reference was measured in supercritical CO₂, and one is our slope through two measured rates. No barrier of a metal precursor, or on a nitride, was checked. As a rough test of energies, one molecule's ligand exchanges in r²SCAN+rVV10 released this share of a whole cycle's measured heat, which includes the film's condensation: 72% for Al₂O₃. RPBE has no dispersion term, so can put a state that dispersion binds, as it does a large adsorbed molecule, far too high. The methods' agreement is therefore also counted without it."], "members": [{"member": "Cl", "note": "Its own record lists a doubt.", "r²SCAN+rVV10": 1.49, "HSE06-D3(BJ)": 1.53, "rev-vdW-DF2": 1.23, "RPBE": 1.21}, {"member": "Me", "r²SCAN+rVV10": 0.37, "HSE06-D3(BJ)": 0.39, "rev-vdW-DF2": 0.44, "RPBE": 0.85}], "agreement": {"margin": 0.03, "all methods but RPBE": {"on_each_member's_sign": {"agree": 2, "disagree": 0}, "on_each_pair's_order": {"agree": 1, "disagree": 0}}, "all methods": {"on_each_member's_sign": {"agree": 2, "disagree": 0}, "on_each_pair's_order": {"agree": 1, "disagree": 0}}, "HSE06-D3(BJ) against r²SCAN+rVV10": {"on_each_member's_sign": {"agree": 2, "disagree": 0}, "on_each_pair's_order": {"agree": 1, "disagree": 0}, "mean_difference": 0.03, "mean_absolute_difference_as_percent_of_the_mean_size": 3.2, "mean_absolute_difference_in_changes_between_members_as_percent_of_their_mean_size": 1.8}, "rev-vdW-DF2 against r²SCAN+rVV10": {"on_each_member's_sign": {"agree": 2, "disagree": 0}, "on_each_pair's_order": {"agree": 1, "disagree": 0}, "mean_difference": -0.095, "mean_absolute_difference_as_percent_of_the_mean_size": 17.7, "mean_absolute_difference_in_changes_between_members_as_percent_of_their_mean_size": 29.5}, "RPBE against r²SCAN+rVV10": {"on_each_member's_sign": {"agree": 2, "disagree": 0}, "on_each_pair's_order": {"agree": 1, "disagree": 0}, "mean_difference": 0.1, "mean_absolute_difference_as_percent_of_the_mean_size": 40.9, "mean_absolute_difference_in_changes_between_members_as_percent_of_their_mean_size": 67.9}}}, {"quantity": "the saddle's energy from the gas, in eV", "methods_and_checks": ["Plane-wave PAW DFT on slabs in the DFT code, with no zero-point terms. A learned potential proposed the structures, r²SCAN+rVV10 converged them, and any other method is a single point on those. This sort of step missed our check against measurements. Against 4 measured apparent activation energies, of silanes with silica's OH and of water with Al–CH₃, with zero-point terms added, r²SCAN+rVV10 was off by 0.27 eV on average (31% of their mean size), and too low in 2. On the same structures the error was 0.26 eV (30%) in HSE06-D3(BJ), 0.28 eV (33%) in rev-vdW-DF2, 0.48 eV (56%) in RPBE. Of 5 differences over 0.3 eV between those cases, r²SCAN+rVV10 had the right sign in 3, and was off by 0.45 eV (55%) on average. One reference was measured in supercritical CO₂, and one is our slope through two measured rates. No barrier of a metal precursor, or on a nitride, was checked. As a rough test of energies, one molecule's ligand exchanges in r²SCAN+rVV10 released this share of a whole cycle's measured heat, which includes the film's condensation: 72% for Al₂O₃. RPBE has no dispersion term, so can put a state that dispersion binds, as it does a large adsorbed molecule, far too high. The methods' agreement is therefore also counted without it."], "members": [{"member": "Cl", "note": "Its own record lists a doubt.", "r²SCAN+rVV10": -0.45, "HSE06-D3(BJ)": -0.46, "rev-vdW-DF2": -0.1, "RPBE": 0.82}, {"member": "Me", "r²SCAN+rVV10": -0.14, "HSE06-D3(BJ)": -0.13, "rev-vdW-DF2": 0.13, "RPBE": 0.85}], "agreement": {"margin": 0.03, "all methods but RPBE": {"on_each_member's_sign": {"agree": 1, "disagree": 1}, "on_each_pair's_order": {"agree": 1, "disagree": 0}}, "all methods": {"on_each_member's_sign": {"agree": 0, "disagree": 2}, "on_each_pair's_order": {"agree": 0, "disagree": 0, "too_close_to_tell": 1}}, "HSE06-D3(BJ) against r²SCAN+rVV10": {"on_each_member's_sign": {"agree": 2, "disagree": 0}, "on_each_pair's_order": {"agree": 1, "disagree": 0}, "mean_difference": 0.0, "mean_absolute_difference_as_percent_of_the_mean_size": 3.4, "mean_absolute_difference_in_changes_between_members_as_percent_of_their_mean_size": 6.5}, "rev-vdW-DF2 against r²SCAN+rVV10": {"on_each_member's_sign": {"agree": 1, "disagree": 1}, "on_each_pair's_order": {"agree": 1, "disagree": 0}, "mean_difference": 0.31, "mean_absolute_difference_as_percent_of_the_mean_size": 105.1, "mean_absolute_difference_in_changes_between_members_as_percent_of_their_mean_size": 25.8}, "RPBE against r²SCAN+rVV10": {"on_each_member's_sign": {"agree": 0, "disagree": 2}, "on_each_pair's_order": {"agree": 0, "disagree": 0, "too_close_to_tell": 1}, "mean_difference": 1.13, "mean_absolute_difference_as_percent_of_the_mean_size": 383.1, "mean_absolute_difference_in_changes_between_members_as_percent_of_their_mean_size": 90.3}}}, {"quantity": "the adsorption energy, in eV", "methods_and_checks": ["Plane-wave PAW DFT on slabs in the DFT code, with no zero-point terms. A learned potential proposed the structures, r²SCAN+rVV10 converged them, and any other method is a single point on those. This sort of step missed our check against measurements. Against 4 measured apparent activation energies, of silanes with silica's OH and of water with Al–CH₃, with zero-point terms added, r²SCAN+rVV10 was off by 0.27 eV on average (31% of their mean size), and too low in 2. On the same structures the error was 0.26 eV (30%) in HSE06-D3(BJ), 0.28 eV (33%) in rev-vdW-DF2, 0.48 eV (56%) in RPBE. Of 5 differences over 0.3 eV between those cases, r²SCAN+rVV10 had the right sign in 3, and was off by 0.45 eV (55%) on average. One reference was measured in supercritical CO₂, and one is our slope through two measured rates. No barrier of a metal precursor, or on a nitride, was checked. As a rough test of energies, one molecule's ligand exchanges in r²SCAN+rVV10 released this share of a whole cycle's measured heat, which includes the film's condensation: 72% for Al₂O₃. RPBE has no dispersion term, so can put a state that dispersion binds, as it does a large adsorbed molecule, far too high. The methods' agreement is therefore also counted without it."], "members": [{"member": "Cl", "note": "Its own record lists a doubt.", "r²SCAN+rVV10": -1.63, "HSE06-D3(BJ)": -1.7, "rev-vdW-DF2": -1.15, "RPBE": -0.39}, {"member": "Me", "r²SCAN+rVV10": -0.51, "HSE06-D3(BJ)": -0.52, "rev-vdW-DF2": -0.31, "RPBE": 0.34}], "agreement": {"margin": 0.03, "all methods but RPBE": {"on_each_member's_sign": {"agree": 2, "disagree": 0}, "on_each_pair's_order": {"agree": 1, "disagree": 0}}, "all methods": {"on_each_member's_sign": {"agree": 1, "disagree": 1}, "on_each_pair's_order": {"agree": 1, "disagree": 0}}, "HSE06-D3(BJ) against r²SCAN+rVV10": {"on_each_member's_sign": {"agree": 2, "disagree": 0}, "on_each_pair's_order": {"agree": 1, "disagree": 0}, "mean_difference": -0.04, "mean_absolute_difference_as_percent_of_the_mean_size": 3.7, "mean_absolute_difference_in_changes_between_members_as_percent_of_their_mean_size": 5.4}, "rev-vdW-DF2 against r²SCAN+rVV10": {"on_each_member's_sign": {"agree": 2, "disagree": 0}, "on_each_pair's_order": {"agree": 1, "disagree": 0}, "mean_difference": 0.34, "mean_absolute_difference_as_percent_of_the_mean_size": 31.8, "mean_absolute_difference_in_changes_between_members_as_percent_of_their_mean_size": 25.0}, "RPBE against r²SCAN+rVV10": {"on_each_member's_sign": {"agree": 1, "disagree": 1}, "on_each_pair's_order": {"agree": 1, "disagree": 0}, "mean_difference": 1.04, "mean_absolute_difference_as_percent_of_the_mean_size": 97.7, "mean_absolute_difference_in_changes_between_members_as_percent_of_their_mean_size": 34.8}}}, {"quantity": "the reaction energy, in eV", "methods_and_checks": ["Plane-wave PAW DFT on slabs in the DFT code, with no zero-point terms. A learned potential proposed the structures, r²SCAN+rVV10 converged them, and any other method is a single point on those. This sort of step missed our check against measurements. Against 4 measured apparent activation energies, of silanes with silica's OH and of water with Al–CH₃, with zero-point terms added, r²SCAN+rVV10 was off by 0.27 eV on average (31% of their mean size), and too low in 2. On the same structures the error was 0.26 eV (30%) in HSE06-D3(BJ), 0.28 eV (33%) in rev-vdW-DF2, 0.48 eV (56%) in RPBE. Of 5 differences over 0.3 eV between those cases, r²SCAN+rVV10 had the right sign in 3, and was off by 0.45 eV (55%) on average. One reference was measured in supercritical CO₂, and one is our slope through two measured rates. No barrier of a metal precursor, or on a nitride, was checked. As a rough test of energies, one molecule's ligand exchanges in r²SCAN+rVV10 released this share of a whole cycle's measured heat, which includes the film's condensation: 72% for Al₂O₃. RPBE has no dispersion term, so can put a state that dispersion binds, as it does a large adsorbed molecule, far too high. The methods' agreement is therefore also counted without it."], "members": [{"member": "Cl", "note": "Its own record lists a doubt.", "r²SCAN+rVV10": -0.15, "HSE06-D3(BJ)": -0.17, "rev-vdW-DF2": 0.08, "RPBE": 0.45}, {"member": "Me", "r²SCAN+rVV10": -1.67, "HSE06-D3(BJ)": -1.66, "rev-vdW-DF2": -1.41, "RPBE": -1.09}], "agreement": {"margin": 0.03, "all methods but RPBE": {"on_each_member's_sign": {"agree": 1, "disagree": 1}, "on_each_pair's_order": {"agree": 1, "disagree": 0}}, "all methods": {"on_each_member's_sign": {"agree": 1, "disagree": 1}, "on_each_pair's_order": {"agree": 1, "disagree": 0}}, "HSE06-D3(BJ) against r²SCAN+rVV10": {"on_each_member's_sign": {"agree": 2, "disagree": 0}, "on_each_pair's_order": {"agree": 1, "disagree": 0}, "mean_difference": -0.005, "mean_absolute_difference_as_percent_of_the_mean_size": 1.6, "mean_absolute_difference_in_changes_between_members_as_percent_of_their_mean_size": 2.0}, "rev-vdW-DF2 against r²SCAN+rVV10": {"on_each_member's_sign": {"agree": 1, "disagree": 1}, "on_each_pair's_order": {"agree": 1, "disagree": 0}, "mean_difference": 0.245, "mean_absolute_difference_as_percent_of_the_mean_size": 26.9, "mean_absolute_difference_in_changes_between_members_as_percent_of_their_mean_size": 2.0}, "RPBE against r²SCAN+rVV10": {"on_each_member's_sign": {"agree": 1, "disagree": 1}, "on_each_pair's_order": {"agree": 1, "disagree": 0}, "mean_difference": 0.59, "mean_absolute_difference_as_percent_of_the_mean_size": 64.8, "mean_absolute_difference_in_changes_between_members_as_percent_of_their_mean_size": 1.3}}}]}